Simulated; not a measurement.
{"series": "Single impacts of H on Si(100)-(2×1), with one Cl on each dimer atom, along the normal, aimed at a point 0.1 Å from the highest Si atom", "what_changes": "the impact's energy", "about": "These values are gathered from the members' own records, and the series may have further members that aren't given here. A pair of members is compared in the methods that have both. The methods disagree on it if two put it in opposite orders, each by more than any stated margin, and it's otherwise too close to tell if one is within that margin. Signs are counted likewise. A percentage is null where the mean size is within the margin. Agreement between methods doesn't show that they're right.", "quantities": [{"quantity": "the greatest kinetic energy of any of the slab's atoms, in eV", "methods_and_checks": ["Each value is from one trajectory of a neutral atom into a slab at rest, by Born–Oppenheimer dynamics in VASP in the functional that is named. It hasn't been checked against measurements."], "members": [{"member": "5 eV", "note": "Its own record lists a doubt.", "r²SCAN": 0.43}, {"member": "25 eV", "note": "Its own record lists a doubt.", "r²SCAN": 1.48}]}, {"quantity": "the potential energy at the step with the greatest force on the projectile, in eV", "methods_and_checks": ["Single points in VASP on structures from one r²SCAN trajectory for each member, counted from the slab at rest and the projectile far away. All the methods share those structures, and what an impact leaves is partly chance, so their agreement doesn't make a jump between members a trend. No such energy has been checked against a measurement."], "members": [{"member": "5 eV", "note": "Its own record lists a doubt.", "r²SCAN": 3.98, "r²SCAN+rVV10": 3.91, "PBEsol": 3.56, "RPBE": 4.09}, {"member": "25 eV", "note": "Its own record lists a doubt.", "r²SCAN": 14.46, "r²SCAN+rVV10": 14.43, "PBEsol": 14.25, "RPBE": 14.63}], "agreement": {"margin": 0.2, "all methods": {"on_each_member's_sign": {"agree": 2, "disagree": 0}, "on_each_pair's_order": {"agree": 1, "disagree": 0}}, "r²SCAN+rVV10 against r²SCAN": {"on_each_member's_sign": {"agree": 2, "disagree": 0}, "on_each_pair's_order": {"agree": 1, "disagree": 0}, "mean_difference": -0.05, "mean_absolute_difference_as_percent_of_the_mean_size": 0.5, "mean_absolute_difference_in_changes_between_members_as_percent_of_their_mean_size": 0.4}, "PBEsol against r²SCAN": {"on_each_member's_sign": {"agree": 2, "disagree": 0}, "on_each_pair's_order": {"agree": 1, "disagree": 0}, "mean_difference": -0.315, "mean_absolute_difference_as_percent_of_the_mean_size": 3.4, "mean_absolute_difference_in_changes_between_members_as_percent_of_their_mean_size": 2.0}, "RPBE against r²SCAN": {"on_each_member's_sign": {"agree": 2, "disagree": 0}, "on_each_pair's_order": {"agree": 1, "disagree": 0}, "mean_difference": 0.14, "mean_absolute_difference_as_percent_of_the_mean_size": 1.5, "mean_absolute_difference_in_changes_between_members_as_percent_of_their_mean_size": 0.6}}}]}